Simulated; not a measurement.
{"reaction": "[Ru(H₂O)₆]³⁺ + C₂H₂N₃⁻ ⇌ [Ru(C₂H₃N₃)(OH)(H₂O)₄]²⁺ + H₂O", "what": "Binding of C₂H₂N₃⁻, to give Ru(III) with 1 × 1,2,4-triazole, at a net charge of +2", "ligand": {"name": "1,2,4-triazole", "as_a_neutral_molecule": "C₂H₃N₃", "SMILES_without_its_movable_protons,_and_with_its_donors_numbered": "c1[n:3]c[n-:1][n:2]1"}, "about": "An equilibrium in water at 25 °C and infinite dilution, of the sort that decides what wet etches, cleans and polishes dissolve and keep in solution. A complex here has one central atom, and is given in its lowest form found, with whatever number of bound waters that has. Ions and ligands are crossed to fill series, so many of these species would really precipitate, polymerise or react further, or form too slowly to be seen, and none of that is considered.", "series": ["Binding of C₂H₂N₃⁻, to give M(III) with 1 × 1,2,4-triazole, at a net charge of +2", "Binding of L, with a charge of −1, to give Ru(III) with 1 × L, at a net charge of +2", "Binding of C₂H₂N₃⁻, to give Ru(III) with n × 1,2,4-triazole, at a net charge of +3 − n"], "method": {"solvent": "There are two models of the water, both inside a continuum. The fuller one gives each solute 12 explicit outer waters, beyond any that are bound to its centre. The other has no outer waters. The continuum has no hydrogen bonds, and hydrates small or highly charged ions too weakly, so without outer waters a reaction that neutralises charge is often too favourable by many powers of ten.", "structures": "The learned potential OrbMol-v2, with a cheap continuum and corrections from DFT, searched the number of bound waters, the donors, the protons' places, the shape and the conformation. The lowest forms were then relaxed in B3LYP-D4 by PySCF, in C-PCM water with SMD's radii, with def2-SVP on H to F, def2-TZVP on heavier atoms (less the main groups' f functions), and diffuse functions on N, chalcogens and halogens. They were ranked by their free energy in ωB97M-V, the main method, less 8 kJ/mol for each bound water, which is our estimate of its gain from outer waters. The lowest was given outer waters, as were any close second and any likely form with one or two more bound waters, which may last only among outer ones. The lowest of those was then taken, by that method and the potential's vibrations, or by DFT's own where those were in doubt. It's used in every method. The model with no outer waters uses the form from which that cluster was begun, which needn't be its own lowest. Except under its clusters, a species is described below as it is with no outer waters.", "outer_waters": "The learned potential searched about 250 arrangements of the outer waters on that form, and B3LYP-D4 relaxed the whole of the likeliest cluster in which the solute keeps its protons and ligands. Its vibrations are from one-sided differences of DFT's forces, less the potential's estimate of their anharmonic error. A solute X has the chemical potential of X(H₂O)₁₂, less that of (H₂O)₁₂ at a twelfth of the liquid's concentration. One minimum so stands for the liquid's many arrangements. Bound waters may come off as it relaxes, which leaves more than 12 outer ones, and those further ones are subtracted at water's own chemical potential. The solute's conformation isn't searched again among the waters, so it may keep an inner hydrogen bond that they would really open. A free ligand, or an ion with only water's ligands, usually has the mean of two or three independent searches. Any CCSD(T) value with outer waters is ωB97M-V's, plus what CCSD(T) changes in the reaction without them, in which each proton is for this counted as H₃O⁺ less H₂O. There is none if a species has another form among the waters.", "free_energies": "All methods share the terms for nuclear motion: a rigid rotor with B3LYP-D4's unscaled harmonic vibrations, from differences of its forces, with Grimme's free-rotor entropy for modes under about 100 cm⁻¹. Small imaginary wavenumbers, which waters' nearly free turns often give, count as real. The terms include the spin's multiplicity and the symmetry number, which for a complex and its clusters is that of its donors on the nearest ideal polyhedron, halved if it's chiral and its ligand isn't. A linear complex has the whole molecule's, if that is larger. Other forms, conformers and orbital degeneracy aren't counted. Solutes are at 1 mol/L, and water is the pure liquid.", "energies": "Final energies are single points by PySCF, in the def2-TZVPD basis with density fitting, in SMD's continuum of water at 25 °C, with SMD18's radii for Br and I and at least 2 Å for each metal. Elements past Kr have def2's scalar-relativistic core potentials, and there is no other relativity, no spin–orbit coupling and no counterpoise correction. The second continuum is C-PCM, with 1.2 times the van der Waals radii (1.32 Å for H, and at least 2.4 Å for metals) and no surface tensions. The values in a vacuum are on the same structures. There most ions with two or more negative charges don't bind their last electrons, which only the basis holds in. Open shells are unrestricted. Several fillings of the centre's open shell were tried where its levels lie close.", "water": "With outer waters, a water molecule's chemical potential is the step from (H₂O)₁₂ to (H₂O)₁₃, by the means of about 16 searches of each. Without them, it's that of one molecule in the continuum, at 55.34 mol/L.", "properties": "Charges, spins and Wiberg's bond orders are of ωB97M-V's orbitals in SMD, in intrinsic atomic orbitals that are built on the free atoms' Hartree–Fock orbitals. The frontier levels are that calculation's too, where the lowest empty one is often a diffuse state, and the dipole is about the centre of mass.", "tests": "Of 464 species that were searched again with twice the starts, 13 came out over 14 kJ/mol lower with outer waters, which is 2.5 powers of ten in a constant, and 13 as much higher. The largest fall was 25 kJ/mol. Of 925 searches of outer waters on ions that had several, 1 ended over 25 kJ/mol above their middle one, or the lower of two. Such a stray is left out, but wouldn't be noticed in a complex with a ligand, which nearly always has only one. In 189 reactions with no outer waters, ωB97M-V/def2-QZVPPD was 2.9 kJ/mol from the main method on average (4.2% of their free energies' mean size). In 189 reactions with no outer waters, ωB97M-V by Psi4 was 0.9 kJ/mol from the main method on average (1.3% of their free energies' mean size).", "runs": "The runs below include those on rival forms, whose warnings needn't apply to the forms that are used."}, "results": [{"model": "with 12 outer waters", "equation": "[Ru(H₂O)₆]³⁺ + C₂H₂N₃⁻ ⇌ [Ru(C₂H₃N₃)(OH)(H₂O)₄]²⁺ + H₂O", "known_error": "Against 553 binding constants that were measured, or follow from measured constants, ωB97M-V's values with 12 outer waters were 2.5 powers of ten off on average (50% of their mean size), with a mean error of +1.8. The other methods' average misses were: PBE0-D3(BJ) 3.3, r²SCAN-D4 2.9, CCSD(T) 2.5 (on 131). Between like-charged cases that differ only in the ion or the ligand, the 2741 changes were off by 67% of their measured mean size, and 92% of the 1754 of a power of ten or more had the right sign. Within one oxidation state, the 2708 changes were off by 67% of their measured mean size, and 92% of the 1736 of a power of ten or more had the right sign. The check of ωB97M-V, whose marks were 2 powers of ten, 50% and 85%, was missed. For the 270 with a ligand that we class, like this one, as binding by one donor, the mean error was +0.3, with a standard deviation of 1.9. For the 51 with this case's charges, the mean error was +0.3, with a standard deviation of 2.1. Too few have this ion or this ligand to give an error for those.", "scatter": "Independent searches of one solute's outer waters scatter by about 6 kJ/mol, which here is a standard deviation of about 1.3 in the value.", "log₁₀ K of binding": {"ωB97M-V": 17.6, "PBE0-D3(BJ)": 18.4, "r²SCAN-D4": 19.6}, "agreement": "The 3 methods agree in sign, and span 2.0, or 11% of ωB97M-V's value. They share the structures and the model of the water, whose errors aren't in that spread."}, {"model": "with no outer waters", "equation": "[Ru(H₂O)₆]³⁺ + C₂H₂N₃⁻ ⇌ [Ru(C₂H₃N₃)(OH)(H₂O)₄]²⁺ + H₂O", "known_error": "Against 553 binding constants that were measured, or follow from measured constants, ωB97M-V's values with no outer waters were 9.3 powers of ten off on average (185% of their mean size), with a mean error of +9.3. The other methods' average misses were: PBE0-D3(BJ) 10.0, r²SCAN-D4 10.1, LC-ωPBE-D3(BJ) 10.4, CCSD(T) 9.1 (on 188). Between like-charged cases that differ only in the ion or the ligand, the 2741 changes were off by 121% of their measured mean size, and 93% of the 1754 of a power of ten or more had the right sign. Within one oxidation state, the 2708 changes were off by 120% of their measured mean size, and 93% of the 1736 of a power of ten or more had the right sign. The check of ωB97M-V, whose marks were 2 powers of ten, 50% and 85%, was missed. For the 270 with a ligand that we class, like this one, as binding by one donor, the mean error was +6.9, with a standard deviation of 5.1. For the 51 with this case's charges, the mean error was +10.5, with a standard deviation of 5.4. Too few have this ion or this ligand to give an error for those.", "log₁₀ K of binding": {"ωB97M-V": 28.8, "PBE0-D3(BJ)": 31.5, "r²SCAN-D4": 32.4, "LC-ωPBE-D3(BJ)": 30.8}, "agreement": "The 4 methods agree in sign, and span 3.6, or 12% of ωB97M-V's value. They share the structures and the model of the water, whose errors aren't in that spread.", "in_another_continuum": {"ωB97M-V in C-PCM": 39.9}}], "free_energy's_parts_kJ_per_mol": {"ωB97M-V energy in a vacuum": -1546.8, "ωB97M-V SMD solvation": 1374.3, "B3LYP-D4 nuclear motion, with spin and symmetry": 8.3, "total with no outer waters": -164.2, "ωB97M-V change to the model with outer waters": 63.6, "total with 12 outer waters": -100.6}, "species": [{"species": "[Ru(H₂O)₆]³⁺", "spin": "doublet", "spins_tried": ["doublet"], "ωB97M-V_⟨S²⟩": 0.752, "coordination_number": 6, "shape": "octahedral", "bonds_to_the_centre": [{"donor": "H₂O", "B3LYP-D4_lengths_Å": [2.025, 2.026, 2.033, 2.034, 2.084, 2.084], "ωB97M-V_bond_orders": [0.41, 0.41, 0.41, 0.41, 0.35, 0.35]}], "ωB97M-V_charges_e": {"Ru": 1.47, "H₂O, on average": 0.26}, "ωB97M-V_spin_on_the_centre": 0.92, "most_positive_proton": {"on": "O", "ωB97M-V_charge_e": 0.459, "B3LYP-D4_bond_length_Å": 0.975}, "ωB97M-V_levels_eV": {"highest filled": -10.667, "lowest empty": -1.834}, "ωB97M-V_dipole_D": 0.03, "ωB97M-V_SMD_solvation_energy_kJ_per_mol": -1990.6, "B3LYP-D4_zero_point_energy_kJ_per_mol": 409.2, "symmetry_number": 24, "searched": {"relaxations by the learned potential": 396, "constitutions ranked by DFT": 6, "forms that DFT began to relax": 10}, "its_clusters_with_outer_waters": [{"hydrogen_bonds_given_to_the_outer_waters": 12, "hydrogen_bonds_taken_from_them": 2, "ωB97M-V_charge_on_them_e": 0.99, "B3LYP-D4_bonds_to_the_centre_Å": {"H₂O": [2.018, 2.02, 2.039, 2.05, 2.105, 2.11]}, "ωB97M-V_chemical_potential_less_that_with_no_outer_waters_kJ_per_mol": -108.7}, {"hydrogen_bonds_given_to_the_outer_waters": 12, "hydrogen_bonds_taken_from_them": 2, "ωB97M-V_charge_on_them_e": 0.98, "B3LYP-D4_bonds_to_the_centre_Å": {"H₂O": [2.026, 2.027, 2.041, 2.057, 2.096, 2.103]}, "ωB97M-V_chemical_potential_less_that_with_no_outer_waters_kJ_per_mol": -104.3}, {"hydrogen_bonds_given_to_the_outer_waters": 12, "hydrogen_bonds_taken_from_them": 2, "ωB97M-V_charge_on_them_e": 1.02, "B3LYP-D4_bonds_to_the_centre_Å": {"H₂O": [2.021, 2.027, 2.031, 2.058, 2.094, 2.121]}, "ωB97M-V_chemical_potential_less_that_with_no_outer_waters_kJ_per_mol": -104.6}]}, {"species": "C₂H₂N₃⁻", "spin": "singlet", "ωB97M-V_most_negative_donor's_charge_e": -0.59, "ωB97M-V_levels_eV": {"highest filled": -8.718, "lowest empty": 1.542}, "ωB97M-V_dipole_D": 2.23, "ωB97M-V_SMD_solvation_energy_kJ_per_mol": -270.0, "B3LYP-D4_zero_point_energy_kJ_per_mol": 122.0, "symmetry_number": 2, "searched": {"relaxations by the learned potential": 132, "constitutions ranked by DFT": 1, "forms that DFT began to relax": 1}, "its_clusters_with_outer_waters": [{"hydrogen_bonds_given_to_the_outer_waters": 0, "hydrogen_bonds_taken_from_them": 5, "ωB97M-V_charge_on_them_e": -0.41, "ωB97M-V_chemical_potential_less_that_with_no_outer_waters_kJ_per_mol": -3.3}, {"hydrogen_bonds_given_to_the_outer_waters": 0, "hydrogen_bonds_taken_from_them": 5, "ωB97M-V_charge_on_them_e": -0.39, "ωB97M-V_chemical_potential_less_that_with_no_outer_waters_kJ_per_mol": -5.6}, {"hydrogen_bonds_given_to_the_outer_waters": 0, "hydrogen_bonds_taken_from_them": 5, "ωB97M-V_charge_on_them_e": -0.4, "ωB97M-V_chemical_potential_less_that_with_no_outer_waters_kJ_per_mol": -9.1}]}, {"species": "[Ru(C₂H₃N₃)(OH)(H₂O)₄]²⁺", "spin": "doublet", "spins_tried": ["doublet"], "ωB97M-V_⟨S²⟩": 0.753, "coordination_number": 6, "shape": "octahedral", "opposite_each_other": ["H₂O and H₂O", "H₂O and OH", "H₂O and ring N (like atom 1) of C₂H₃N₃"], "bonds_to_the_centre": [{"donor": "ring N (like atom 1) of C₂H₃N₃", "B3LYP-D4_lengths_Å": [2.029], "ωB97M-V_bond_orders": [0.47]}, {"donor": "OH", "B3LYP-D4_lengths_Å": [1.914], "ωB97M-V_bond_orders": [0.8]}, {"donor": "H₂O", "B3LYP-D4_lengths_Å": [2.068, 2.081, 2.125, 2.143], "ωB97M-V_bond_orders": [0.37, 0.34, 0.27, 0.26]}], "ωB97M-V_charges_e": {"Ru": 1.31, "C₂H₃N₃": 0.36, "H₂O, on average": 0.19, "OH": -0.45}, "ωB97M-V_spin_on_the_centre": 0.85, "the_ligands'_movable_protons_are_on": {"ring N (like atom 3)": 1}, "most_positive_proton": {"on": "O", "ωB97M-V_charge_e": 0.447, "B3LYP-D4_bond_length_Å": 0.973}, "ωB97M-V_levels_eV": {"highest filled": -9.439, "lowest empty": -0.782}, "ωB97M-V_dipole_D": 4.84, "ωB97M-V_SMD_solvation_energy_kJ_per_mol": -855.5, "B3LYP-D4_zero_point_energy_kJ_per_mol": 470.0, "symmetry_number": 1, "searched": {"relaxations by the learned potential": 704, "constitutions ranked by DFT": 44, "forms that DFT began to relax": 20}, "B3LYP-D4_harmonic_wavenumbers_cm⁻¹": "45 77 95 111 146 155 161 170 182 188 207 228 256 277 294 303 334 358 370 389 425 445 462 567 570 622 627 691 694 707 721 731 808 878 903 913 965 981 999 1090 1128 1162 1239 1354 1454 1546 1565 1578 1590 1601 1629 3288 3296 3396 3573 3708 3724 3725 3738 3753 3781 3795 3803", "B3LYP-D4_atoms_Å": "Ru 0.000 0.000 0.000; C 3.118 -1.995 -1.704; N 2.765 -1.314 -2.827; C 1.703 -0.548 -2.498; N 1.427 -0.761 -1.225; N 2.316 -1.671 -0.720; H 3.946 -2.699 -1.651; H 1.175 0.124 -3.171; O 0.709 -1.369 1.378; O 1.156 1.391 0.627; O -1.373 -1.487 -0.648; O -0.847 1.239 -1.442; O -1.493 0.810 1.307; H 2.093 1.199 0.456; H -2.126 0.158 1.653; H 0.918 -1.015 2.261; H -0.229 1.726 -2.014; H -2.225 -1.531 -0.182; H 3.212 -1.368 -3.743; H -1.457 1.902 -1.073; H 1.538 -1.755 0.999; H -1.044 -2.400 -0.713; H -1.116 1.248 2.090", "its_clusters_with_outer_waters": [{"hydrogen_bonds_given_to_the_outer_waters": 9, "hydrogen_bonds_taken_from_them": 3, "ωB97M-V_charge_on_them_e": 0.52, "B3LYP-D4_bonds_to_the_centre_Å": {"ring N (like atom 1) of C₂H₃N₃": [2.047], "OH": [1.966], "H₂O": [2.046, 2.056, 2.104, 2.132]}, "ωB97M-V_chemical_potential_less_that_with_no_outer_waters_kJ_per_mol": -57.3}], "the_first_cluster's_B3LYP-D4_atoms_Å": "Ru 0.000 0.000 0.000; C 1.221 -2.306 -3.202; N 1.695 -1.116 -3.648; C 1.345 -0.203 -2.719; N 0.687 -0.814 -1.748; N 0.608 -2.145 -2.052; H 1.335 -3.250 -3.732; H 1.553 0.862 -2.777; O 0.832 -1.576 1.004; O 1.648 1.053 0.194; O -1.809 -1.074 -0.035; O -0.976 1.518 -0.984; O -0.683 0.913 1.802; H 2.385 0.722 -0.344; H -1.326 0.355 2.294; H 0.973 -1.440 1.989; H -0.501 1.941 -1.756; H -2.270 -1.035 0.837; H 2.221 -0.935 -4.535; H -1.207 2.281 -0.386; H 1.694 -1.908 0.623; H -1.724 -2.045 -0.268; H 0.082 1.110 2.398; O 1.312 -1.181 3.576; H 1.496 -0.214 3.530; H 0.517 -1.264 4.124; O 1.368 3.707 -0.314; H 1.517 2.748 -0.099; H 0.438 3.860 -0.027; O 0.436 2.904 -2.787; H 0.873 3.362 -2.029; H -0.071 3.591 -3.246; O -2.682 -0.780 2.541; H -3.554 -0.419 2.768; H -2.562 -1.552 3.117; O 1.733 1.421 2.891; H 1.760 2.367 3.171; H 1.930 1.393 1.923; O -1.308 3.762 0.454; H -1.301 3.821 1.447; H -1.915 4.449 0.142; O 3.142 -2.358 -0.070; H 3.726 -2.842 0.535; H 2.986 -2.972 -0.806; O -1.355 -3.578 -0.779; H -0.548 -3.220 -1.237; H -1.019 -4.102 -0.035; O 2.720 5.285 1.435; H 3.671 5.119 1.353; H 2.293 4.710 0.747; O 1.582 4.078 3.565; H 2.053 4.580 2.846; H 1.923 4.420 4.404; O -1.139 3.928 3.145; H -1.401 3.070 3.511; H -0.172 4.000 3.338; O 3.090 -0.706 -5.996; H 3.972 -0.320 -5.863; H 2.651 -0.104 -6.618"}], "run_times": ["a search by a learned potential (OrbMol-v2, with a cheap continuum), with single points by B3LYP-D4 in C-PCM water in PySCF, 6 runs (3 to 23 atoms): 18 to 617 s each on 8 vCPUs (AMD EPYC).", "relaxation of the likeliest forms by B3LYP-D4 in C-PCM water, in PySCF, 6 runs (19 to 23 atoms): 683 to 2,183 s each on 8 vCPUs (AMD EPYC, Intel Xeon).", "a search by a learned potential (OrbMol-v2, with a cheap continuum), with single points and forces by B3LYP-D4 in C-PCM water in PySCF, 3 runs (19 to 23 atoms): 160 to 1,045 s each on 8 vCPUs (AMD EPYC, Intel Xeon).", "relaxation of the likeliest forms by B3LYP-D4 in C-PCM water, in PySCF, 2 runs (3 to 7 atoms): 17 to 32 s each on 4 vCPUs (AMD EPYC).", "vibrations by B3LYP-D4 in C-PCM water, in PySCF, 2 runs (3 to 7 atoms): 5 to 80 s each on 4 vCPUs (AMD EPYC).", "def2-TZVPD single points in PySCF, in four functionals in SMD water, and in ωB97M-V also in C-PCM and a vacuum, 11 runs (3 to 23 atoms): 11 to 1,281 s each on 4 vCPUs (AMD EPYC, Intel Xeon).", "vibrations by B3LYP-D4 in C-PCM water, in PySCF, 2 runs (19 to 23 atoms): 388 to 645 s each on 16 vCPUs (AMD EPYC).", "a search of outer waters by a learned potential (OrbMol-v2, with a cheap continuum), 7 runs (43 to 59 atoms): 676 to 1,204 s each on 32 vCPUs (AMD EPYC, Intel Xeon).", "relaxation with outer waters by B3LYP-D4 in C-PCM water, in PySCF, 6 runs (43 to 55 atoms): 467 to 1,447 s each on 16 vCPUs (AMD EPYC, Intel Xeon).", "vibrations with outer waters by B3LYP-D4 in C-PCM water, in PySCF, 16 runs (43 to 59 atoms): 1,155 to 2,603 s each on 32 vCPUs (AMD EPYC, Intel Xeon).", "def2-TZVPD single points in PySCF, in three functionals in SMD water, 6 runs (43 to 55 atoms): 516 to 2,246 s each on 16 vCPUs (AMD EPYC).", "relaxation with outer waters by B3LYP-D4 in C-PCM water, in PySCF (59 atoms): 1,352 s on 32 vCPUs (AMD EPYC).", "def2-TZVPD single points in PySCF, in three functionals in SMD water (59 atoms): 1,356 s on 32 vCPUs (Intel Xeon)."]}